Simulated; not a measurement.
{"formula": "Sr2P6O17", "space_group": "P2_1", "property": "point defect", "of": {"defect": "interstitial Li"}, "method": {"name": "HSE06 supercell at one k-point, with the atoms held where r²SCAN left them after a search in PBEsol, and corrected for its size", "program": "VASP 6.6.1, with our DFT code for the band gap and the permittivities, and pydefect 0.10.1 for the correction"}, "notes": ["Charges from +1 to −1 were calculated, in a supercell of 100 atoms whose images lie 8.7 Å apart. There, at one mean-value k-point, away from Γ, VASP relaxed seven defect structures with PBEsol, and then, with r²SCAN, the best at each charge that the defect held. A relaxation stops, often at its first step in the second functional, once it is predicted to gain under 4 meV more in the first or 8 meV in the second, and that gain is counted. One that runs out of steps may have up to 50 meV left. The size correction (after Kumagai and Oba) uses a static permittivity of 5.6 to 7.1 by axis.", "Only its likeliest places were calculated, so a lower one may have been missed. Only the nearest neighbours are listed, so longer bonds may be left out.", "The remaining notes are on the crystal's structure and ground state.", "The gap in r²SCAN is typically 20 to 30% too narrow, by our tests."], "caution": "Some of these results are doubtful; see the notes after them.", "values": {"host_band_gap_eV": 7.49, "stable_charges": [1], "further_charges_may_be_stable": true, "transition_levels": []}, "structure": {"cell": {"a": 7.189, "b": 13.318, "c": 7.204, "beta": 105.33}, "sites": [["Sr", "2a", 0.19, 0, 0.3784], ["Sr", "2a", 0.2155, 0.7143, 0.6716], ["P", "2a", 0.0134, 0.7799, 0.1016], ["P", "2a", 0.2425, 0.4595, 0.0228], ["P", "2a", 0.2592, 0.4911, 0.4466], ["P", "2a", 0.318, 0.2695, 0.4985], ["P", "2a", 0.3243, 0.9666, 0.8817], ["P", "2a", 0.34, 0.1811, 0.8839], ["O", "2a", 0.079, 0.8212, 0.3], ["O", "2a", 0.0946, 0.552, 0.4727], ["O", "2a", 0.1238, 0.1846, 0.8908], ["O", "2a", 0.1443, 0.5239, 0.8617], ["O", "2a", 0.1464, 0.7505, 0.9882], ["O", "2a", 0.1521, 0.3537, 0.031], ["O", "2a", 0.1693, 0.1924, 0.4134], ["O", "2a", 0.2064, 0.3754, 0.4618], ["O", "2a", 0.2269, 0.979, 0.0359], ["O", "2a", 0.2553, 0.5065, 0.2223], ["O", "2a", 0.2469, 0.9033, 0.7091], ["O", "2a", 0.3517, 0.076, 0.7856], ["O", "2a", 0.3634, 0.2614, 0.7338], ["O", "2a", 0.4564, 0.5155, 0.5623], ["O", "2a", 0.455, 0.435, 0.0198], ["O", "2a", 0.479, 0.1921, 0.0709], ["O", "2a", 0.4942, 0.7748, 0.5459]], "relaxed_in": "r²SCAN", "starting_structure": "a measured one from the Crystallography Open Database"}, "ground_state": {"method": "r²SCAN", "program": "our DFT code", "energy_above_hull_meV_per_atom": 0, "magnetic_order": "none"}, "notes_on_the_results": {"notes": ["VASP then ran HSE06 on three of the defect's structures and on the perfect cell, with the atoms held. Those are the states that were stable in r²SCAN or might become so, and the hybrid hasn't tested any other charge. The valence-band top is the perfect cell's highest level, moved by r²SCAN's step from its k-point to the true top, and the gap of 7.5 eV is HSE06's by our DFT code.", "The study in r²SCAN has these doubts. A charge more negative than 0 would be unusual for this defect, and isn't counted. Whether a charge more negative than +1 is stable isn't known, since that turns on an energy that this method can't give. The hybrid ran only on its structures, so a level beside a charge of −1 isn't settled here either.", "As the Fermi level rises through the gap, the defect's charge seems to go from +1 to −1. (+1/−1) isn't settled, and came out 4.96 eV above the valence-band top and 2.52 eV below the conduction-band bottom. It takes more than one electron at once (negative U), and there the charge 0 lies 1.27 eV higher.", "Counting from the valence-band top, the study from r²SCAN's energies, in the same gap, has (+1/−1) at 4.88 eV. Not all of that study's levels are settled.", "At a charge of +1, it has 6 O at 2.10 to 2.49 Å. At a charge of −1, it has 4 O at 1.78 to 1.95 Å, and 3 O atoms have moved 0.8 to 1.0 Å off their sites.", "At a charge of +1 at least one starting structure didn't settle, or rearranged the whole cell, and is left out. At a charge of −1 the defect has more electrons than its kind usually holds. The extra electrons may be trapped on the host's atoms beside it, and no run shows whether they would be lower if trapped far away.", "HSE06 often makes so wide a gap too narrow, by a few tenths of an eV or, in the widest, by over 2 eV, so levels may lie further from one edge or both than is given, and one just inside the true gap may be missed."], "on_the_method": {"known_error": "This sort of defect wasn't checked systematically, but donors' levels deeper than 0.1 eV were 0.3 eV from measured ones on average, and anion vacancies' 0.5 eV."}}, "run_times": {"this_property": ["Our DFT code, r²SCAN single point (50 atoms, 20 k-points): 15 s on 16 vCPUs (AMD EPYC).", "Our DFT code, HSE06 single point with band energies (50 atoms, 12 k-points, bands at 1 k-point): 4.1 min on 32 vCPUs (AMD EPYC).", "Our DFT code, r²SCAN single point with band energies (50 atoms, 32 k-points, bands at 4 k-points): 25 s on 16 vCPUs (AMD EPYC).", "Our DFT code, r²SCAN DFPT Γ-point phonons, permittivity and Born charges with their ground state (50 atoms, 20 k-points, further k-points of its own for the field's response): 7.2 min on 16 vCPUs (AMD EPYC).", "pydefect, finite-size charge corrections, 8 runs: 2 to 3 s each on 4 vCPUs, summing to 21 s.", "Its runs, timed or not, include those on the perfect crystal, and the semilocal search for the defect's structures."]}}